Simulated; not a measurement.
{"formula": "Ag2Cr2SiS6", "space_group": "C2/m", "property": "orbital make-up of the electronic states", "method": {"name": "r²SCAN, with Löwdin's projections of the states", "program": "our DFT code", "known_error": "In our tests on 61 crystals, our DFT code and VASP agreed within 0.05 eV on a centre and 1 point on a share nine times in ten, but another choice of orbitals often changes a share by 10 to 60% of itself, and typically moves a centre by 0.1 eV, or by 0.3 for an early metal's d and 0.7 for a metal's p."}, "notes": ["Our DFT code projects the states on free atoms' orbitals, made orthogonal by Löwdin's method, and our own script averages over energy, so counts and shares are approximate.", "A shell's centre is the mean energy of the middle 80% of its filled states, over all its element's atoms, and its marks are the means around their 10% and 90% points. Its count includes its share of the bonds, so a formally empty shell has one too.", "Energies are from the valence-band top, and states are counted down to −12 eV, or −17 for Cr 3d, Si 3p and S 3p. A shell may have gaps between its marks, so its centre is a mean and needn't be a level. Weight in a distant band can pull a mark far out, and the centre too.", "The shares of the highest filled and the lowest empty state are means over any states that are degenerate with them. Those within 0.3 eV can differ, since a flatter band nearby can outweigh that state.", "The rest of the states lies in shells that aren't named, such as most elements' outer s, or in no orbital, as between the atoms. Most metals' empty p shells aren't projected on, so their neighbours' counts and shares take in part of that weight.", "The remaining notes are on the crystal's structure and ground state.", "r²SCAN can choose the wrong magnetic order, or give one to a crystal that really has none."], "caution": "The crystal's structure or ground state is in some doubt; see the notes after the results.", "structure": {"cell": {"a": 6.023, "b": 10.257, "c": 7.147, "beta": 96.22}, "sites": [["Ag", "4g", 0, 0.1526, 0], ["Cr", "4h", 0, 0.3411, 0.5], ["Si", "2c", 0, 0, 0.5], ["S", "4i", 0.3366, 0, 0.6859], ["S", "8j", 0.1392, 0.1627, 0.323]], "relaxed_in": "r²SCAN", "starting_structure": "a calculated one from the Alexandria database"}, "values": {"filled_shells": {"Ag 4d": {"electrons_per_atom": 9.8, "centre_eV": -3.48, "lower_mark_eV": -4.8, "upper_mark_eV": -2.2}, "Cr 3d": {"electrons_per_atom": 4.7, "centre_eV": -2.03, "lower_mark_eV": -5.4, "upper_mark_eV": -0.6}, "Si 3p": {"electrons_per_atom": 2.2, "centre_eV": null, "lower_mark_eV": null, "upper_mark_eV": -2.2}, "S 3p": {"electrons_per_atom": 4.7, "centre_eV": -3.01, "lower_mark_eV": -5.8, "upper_mark_eV": -0.9}}, "shares_within_0.3_eV_of_the_valence_band_top_percent": {"S 3p": 66, "Cr 3d": 26, "Ag 4d": 3, "Si 3p": 1, "the rest": 4}, "shares_within_0.3_eV_of_the_conduction_band_bottom_percent": {"Cr 3d": 54, "S 3p": 18, "Ag 4d": 1, "Si 3p": 1, "the rest": 26}, "shares_of_the_highest_filled_state_percent": {"S 3p": 77, "Cr 3d": 13, "Ag 4d": 5, "Si 3p": 1, "the rest": 3}, "shares_of_the_lowest_empty_state_percent": {"Cr 3d": 52, "S 3p": 15, "Ag 4d": 1, "the rest": 31}}, "ground_state": {"method": "r²SCAN", "program": "our DFT code", "energy_above_hull_meV_per_atom": 35, "magnetic_order": "antiferromagnetic"}, "notes_on_the_results": {"notes": ["Part of Si 3p lies far down, among the s bands, which pull its lower mark down to −13.4 eV, and can pull its centre too, which comes out at −7.40 eV, so neither is given as a value.", "The remaining notes are on the crystal's structure and ground state.", "Without a U, the gap in r²SCAN of a compound with moments on an open d shell can be several times too narrow."]}, "run_times": {"this_property": ["Our DFT code, r²SCAN single point with density of states (22 atoms, 45 k-points, 490-point k-mesh for the density of states, spin-polarised): 2.8 min on 16 vCPUs (Intel Xeon)."]}}